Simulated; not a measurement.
{"formula": "BaAg2O2", "space_group": "I4_1/amd", "property": "surface energy and band edges", "of": {"face": "(0 0 1)", "termination": "half a plane of Ag, with O at 1.23 Å beneath it as cut"}, "method": {"name": "r²SCAN on a slab, with HSE06 for the band edges that are marked so", "program": "dft", "known_error": "In our tests on ten faces, ionisation energies were on average 0.4 eV off in HSE06 and 0.8 in r²SCAN, and up to 1.1 and 1.7 too low (MgO), and seven faces' affinities 0.3 and 0.4 eV off on average, and up to 0.9 and 1.2; the surface energy is untested."}, "notes": ["The band edges are the crystal's own, and leave out the face's states in the gap.", "The cut leaves half of one plane on each side, and a face that ends in a whole plane can have very different values.", "The slab is bare and stoichiometric. A learned potential (PET-OMat) chose its cut and starting positions, from which r²SCAN relaxed it, with its middle held. A reconstruction may have been missed.", "The remaining notes are on the crystal's structure and ground state.", "r²SCAN puts Cu's and Ag's filled d levels too high, so such a compound's gap is typically 0.8 to 1.5 eV too narrow, and can close."], "caution": "Some of these results are doubtful; see the notes after them.", "values": {"surface_energy_J_per_m2": 0.86, "ionisation_energy_eV": 4.1, "electron_affinity_eV": 1.94, "ionisation_energy_hse06_eV": 4.65, "electron_affinity_hse06_eV": 1.59, "gap_at_face_eV": 1.62, "filled_surface_states_above_valence_top_eV": 0.13, "empty_surface_states_below_conduction_bottom_eV": 0.42, "tensile_surface_stress_averaged_over_directions_N_per_m": 0.0, "outer_atoms_move_out_from_slab_middle_A": {"Ag": -1.11}}, "structure": {"origin_choice": 2, "cell": {"a": 5.856, "c": 10.812}, "sites": [["Ag", "8c", 0, 0, 1], ["Ba", "4b", 0, 0.25, 0.375], ["O", "8e", 0, 0.25, 0.1363]], "relaxed_in": "r²SCAN", "starting_structure": "a calculated one from the Open Quantum Materials Database", "slab": {"atoms": 80, "thickness_A": 21.6, "surface_cell": {"a": 5.86, "b": 11.71, "gamma": 90.0}}}, "ground_state": {"method": "r²SCAN", "program": "dft", "energy_above_hull_meV_per_atom": 17, "magnetic_order": "none"}, "notes_on_the_results": {"notes": ["Relaxing forms new Ag–O bonds of 2.13 Å in place of severed ones.", "It moves Ag atoms by up to 1.5 Å, so the values are of a face that has rearranged, and may no longer end as it was cut.", "The cut breaks 5.8 Ag–O (2.08 Å) and 5.8 Ba–O (2.58 Å) bonds per nm², besides 5.8 Ag–Ag (2.93 Å) contacts, for the two new faces together.", "The remaining notes are on the crystal's structure and ground state.", "The crystal's relaxation began in space group C2/c with 10 atoms in the primitive cell, and ended within 0.03 Å of the higher symmetry of space group I4_1/amd."]}, "run_times": {"this_property": ["The learned potential PET-OMat, first guess at the structure, which DFT may not use (10 atoms): 9 s on 4 vCPUs (AMD EPYC).", "The learned potential PET-OMat, screening and relaxations of candidate slabs, 3 runs (at most 128 atoms): from 2.2 min (1 face) to 12 min (12 faces) on 16 vCPUs (Intel Xeon), summing to 17 min.", "r²SCAN relaxation in a fixed cell, 6 runs (6 k-points, cell with vacuum): from 21 s (40 atoms, 6 steps) to 52 s (80 atoms, 7 steps) on 16 vCPUs (AMD EPYC), summing to 3.8 min.", "r²SCAN single point, 12 runs: from 15 s (40 atoms, 6 k-points, cell with vacuum) to 98 s (40 atoms, 80 k-points, cell with vacuum) on 16 vCPUs (AMD EPYC), summing to 6.5 min.", "r²SCAN single point, 4 runs: from 17 s (10 atoms, 72 k-points) to 39 s (20 atoms, 40 k-points) on 4 vCPUs (Intel Xeon), summing to 96 s.", "r²SCAN single point with band energies, 3 runs (cell with vacuum): from 81 s (80 atoms, 8 k-points, bands at 22 k-points) to 2.5 min (80 atoms, 6 k-points, bands at 17 k-points) on 16 vCPUs, summing to 5.2 min.", "r²SCAN single point with band energies, 2 runs (10 atoms, bands at 1 k-point): 12 s (45 k-points) and 15 s (60 k-points) on 4 vCPUs (Intel Xeon).", "HSE06 single point, 4 runs: from 23 s (10 atoms, 60 k-points) to 3.2 min (60 atoms, 6 k-points, cell with vacuum) on 16 vCPUs, summing to 6.7 min.", "Together these used 11 vCPU-hours.", "These runs were for 4 cuts of its faces together."]}}